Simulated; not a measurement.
{"formula": "C17H15CdNO6", "space_group": "C2/c", "property": "vacancy", "of": {"defect": "N vacancy", "charge": 0}, "method": {"name": "r²SCAN+rVV10 supercell, relaxed in a fixed cell", "program": "dft", "known_error": "In 25 pure metals the vacancy's energy was 0.3 eV from the measured one on average and up to 1.1 eV off, and five vacancies other than O's in compounds with a gap were 0.2 to 1.1 eV too low; no alloy or metallic compound was checked, and of magnetic compounds only two oxides, whose O vacancies were 0.3 and 0.9 eV too high."}, "notes": ["It is in a supercell of 160 atoms that repeats every 10.1 Å.", "In the compound the chemical potential of N is at most its element's, and wherever it is lower, the vacancy costs less by as much.", "Only the neutral defect was calculated, though in a crystal with a gap a charged one may cost less.", "The remaining notes are on the crystal's structure and ground state.", "The gap in r²SCAN+rVV10 is typically 20 to 30% too narrow, by our tests."], "structure": {"cell": {"a": 10.053, "b": 20.693, "c": 7.569, "beta": 107.81}, "sites": [["N", "4e", 0, 0.2457, 0.25], ["H", "4e", 0, 0.8518, 0.25], ["H", "8f", 0.0226, 0.256, 0.5958], ["H", "8f", 0.0243, 0.453, 0.5953], ["H", "8f", 0.1355, 0.4135, 0.9135], ["H", "8f", 0.1364, 0.2963, 0.9134], ["H", "8f", 0.2048, 0.0295, 0.2151], ["H", "8f", 0.2142, 0.2413, 0.3188], ["H", "8f", 0.2253, 0.1223, 0.3326], ["Cd", "4e", 0, 0.3556, 0.25], ["C", "4e", 0, 0.0396, 0.25], ["C", "4e", 0, 0.1105, 0.25], ["C", "4e", 0, 0.9041, 0.25], ["C", "8f", 0.0213, 0.4118, 0.8545], ["C", "8f", 0.0222, 0.2976, 0.8542], ["C", "8f", 0.1146, 0.0051, 0.2326], ["C", "8f", 0.1157, 0.0621, 0.7342], ["C", "8f", 0.12, 0.2124, 0.2893], ["C", "8f", 0.1244, 0.1458, 0.2925], ["C", "8f", 0.2428, 0.0969, 0.7223], ["O", "8f", 0.0298, 0.3545, 0.5799], ["O", "8f", 0.1619, 0.4363, 0.3128], ["O", "8f", 0.2464, 0.3433, 0.2469]], "relaxed_in": "r²SCAN+rVV10", "starting_structure": "a measured one from the Crystallography Open Database"}, "values": {"formation_energy_with_its_atom_put_in_its_element_eV": 2.31, "the_same_with_no_atom_moved_eV": 5.46, "element_as": "N₂ molecules", "change_of_net_moment_muB": 1.0}, "ground_state": {"method": "r²SCAN+rVV10", "program": "dft", "energy_above_hull_meV_per_atom": 193, "magnetic_order": "none"}, "notes_on_the_results": {"notes": ["Relaxing moves the nearest atoms: 2 C by 0.48 Å inwards. The distances that shorten by 0.4 Å or more, to under 3.6 Å, are 1 C–C from 2.30 to 1.47 Å, 2 Cd–H from 3.13 to 2.64 Å, 2 C–C from 2.72 to 2.30 Å, 2 C–H from 3.26 to 2.30 Å, 2 C–H from 3.65 to 3.19 Å, 4 C–H from 3.80 to 3.35 Å and 11 more, which may include new bonds. Further out, 2 H move by 0.8 Å.", "The crystal's gap in r²SCAN+rVV10 is 3.35 eV, and the vacancy leaves 3.0 electrons in it, about 0.7 eV above the valence band, and 1.0 empty states in it, about 1.9 eV above the valence band.", "A learned potential (PET-OMat) gave DFT its first guess, and found no other low minimum by pushing the atoms around this vacancy. From the undistorted crystal, DFT reached the same energy."]}, "run_times": {"this_property": ["Choice of a supercell: 2 s on 16 vCPUs (AMD EPYC).", "The learned potential PET-OMat, relaxations of a supercell with a vacancy (159 atoms, 1 defect position): 9.7 min on 16 vCPUs (AMD EPYC).", "r²SCAN+rVV10 relaxation in a fixed cell, 5 runs (5 k-points): from 50 s (160 atoms, 10 steps) to 95 s (159 atoms, spin-polarised, 8 steps) on 16 vCPUs (AMD EPYC), summing to 5.6 min.", "r²SCAN+rVV10 single point, 8 runs: from 8 s (80 atoms, 10 k-points) to 59 s (159 atoms, 12 k-points, spin-polarised) on 16 vCPUs (AMD EPYC), summing to 4.5 min.", "Together these used 5.3 vCPU-hours.", "Its runs, timed or not, include those on the perfect crystal, but not any shared ones behind its element's energy."]}}